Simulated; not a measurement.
{"formula": "Au14SnSb", "space_group": "Amm2", "property": "Mössbauer parameters", "of": {"nucleus": "119Sn"}, "method": {"name": "r²SCAN", "program": "dft", "known_error": "In our tests its isomer shifts missed 27 measured ones by 0.12 mm/s on average, and its splittings were typically a quarter off, and too large for tin(II)."}, "notes": ["The parameters are for atoms at rest. Velocities are for the γ ray of 23.87 keV. The splitting has the sign of eQVzz, for the excited level's tabulated quadrupole moment Q of −132 mb (Stone, IAEA, INDC(NDS)-0833, 2021).", "The isomer shift is against CaSnO₃ or SnO₂, from the density at the nucleus by a straight line that is fitted to the measured shifts of 27 sites. How well it ranks similar crystals hasn't been tested.", "Spin–orbit coupling is left out, which can move the gradients at and beside Au, Sn and Sb. In our tests it moved some heavy elements' by next to nothing, and Bi's in Bi₂Se₃ by over half."], "caution": "The crystal's structure or ground state is in some doubt; see the notes after the results.", "structure": {"cell": {"a": 10.042, "b": 7.103, "c": 8.671}, "sites": [["Au", "2a", 0, 0, 0], ["Au", "2a", 0, 0, 0.499], ["Au", "4c", 0.2264, 0, 0.2564], ["Au", "4c", 0.229, 0, 0.7529], ["Au", "4d", 0, 0.2489, 0.7496], ["Au", "4e", 0.5, 0.298, 0.4932], ["Au", "8f", 0.2251, 0.2527, 0.5048], ["Sn", "2b", 0.5, 0, 0.7014], ["Sb", "2b", 0.5, 0, 0.281]], "relaxed_in": "r²SCAN", "starting_structure": "a calculated one from the Alexandria database"}, "values": {"sites": {"Sn": {"isomer_shift_mm_per_s": 2.3, "quadrupole_splitting_mm_per_s": -0.6, "Vzz_1e21_V_per_m2": 7.1, "asymmetry": 0.33, "Vzz_axis": "along b"}}}, "ground_state": {"method": "r²SCAN", "program": "dft", "energy_above_hull_meV_per_atom": 52, "magnetic_order": "none"}, "notes_on_the_results": {"notes": ["At Sn, a coarser mesh of k-points changes the quadrupole splitting by 0.03 mm/s.", "By Löwdin's projections, Sn's valence shell holds 1.69 s and 2.77 p electrons, of which the p orbital along the axis of Vzz holds 0.83 electrons, and the two across it 0.97 each on average. These counts move charge from anions to cations, so they compare only between sites with like neighbours, and to about 0.03 electron. In our tests an imbalance of under 0.2 electron followed the gradient poorly. In a few test crystals an s electron was worth about +3.6 mm/s of shift, and a p electron −0.4.", "The remaining notes are on the crystal's structure and ground state.", "The crystal's relaxation moved far from the starting structure."]}, "run_times": {"this_property": ["r²SCAN single point with electric field gradients, 2 runs (16 atoms): 21 s (294 k-points) and 42 s (648 k-points) on 16 vCPUs (AMD EPYC).", "r²SCAN single point (16 atoms, 800 k-points): 95 s on 16 vCPUs (AMD EPYC).", "Together these used 42 vCPU-minutes."]}}